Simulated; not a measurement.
{"formula": "Mg2PtBi", "space_group": "P4/mmm", "property": "orbital make-up of the electronic states", "method": {"name": "r²SCAN, with Löwdin's projections of the states", "program": "our DFT code", "known_error": "In our tests on 61 crystals, our DFT code and VASP agreed within 0.05 eV on a centre and 1 point on a share nine times in ten, but another choice of orbitals often changes a share by 10 to 60% of itself, and typically moves a centre by 0.1 eV, or by 0.3 for an early metal's d and 0.7 for a metal's p."}, "notes": ["Our DFT code projects the states on free atoms' orbitals, made orthogonal by Löwdin's method, and our own script averages over energy, so counts and shares are approximate.", "A shell's centre is the mean energy of the middle 80% of its filled states, over all its element's atoms, and its marks are the means around their 10% and 90% points. Its count includes its share of the bonds, so a formally empty shell has one too.", "Energies are from the Fermi level, and states are counted down to −12 eV, or −17 for Bi 6s and Bi 6p. A shell may have gaps between its marks, so its centre is a mean and needn't be a level. Weight in a distant band can pull a mark far out, and the centre too.", "Densities of states are of both spins, and are converged to about 5%, except beside narrow peaks and in dips. Those at the Fermi level are averaged over about 0.1 eV, so beside a steep edge they take in its tail.", "These states are calculated without spin–orbit coupling, which would split Bi 6p and Pt 5d."], "caution": "Some of these results are doubtful; see the notes after them.", "values": {"filled_shells": {"Pt 5d": {"electrons_per_atom": 9.5, "centre_eV": -3.37, "lower_mark_eV": -4.6, "upper_mark_eV": -2.1}, "Bi 6s": {"electrons_per_atom": 1.9, "centre_eV": -11.07, "lower_mark_eV": -12.9, "upper_mark_eV": -5.6}, "Bi 6p": {"electrons_per_atom": 3.8, "centre_eV": -3.1, "lower_mark_eV": -6.6, "upper_mark_eV": -0.8}}, "states_at_the_fermi_level_per_eV_per_atom": 0.37, "mean_states_per_eV_per_atom_in_ranges_from_the_fermi_level": {"−1.5 to 0 eV": 0.34, "−0.3 to 0 eV": 0.41, "0 to 0.3 eV": 0.34, "0 to 1.5 eV": 0.34}, "shares_at_the_fermi_level_percent": {"Bi 6p": 30, "Pt 5d": 18, "Bi 6s": 2, "the rest": 50}, "states_at_the_fermi_level_per_eV_per_atom_of_its_element": {"Pt 5d": 0.26, "Bi 6s": 0.033, "Bi 6p": 0.44}}, "structure": {"cell": {"a": 3.254, "c": 7.947}, "sites": [["Mg", "2g", 0, 0, 0.1862], ["Pt", "1c", 0.5, 0.5, 0], ["Bi", "1d", 0.5, 0.5, 0.5]], "relaxed_in": "r²SCAN", "starting_structure": "a calculated one from the Alexandria database"}, "ground_state": {"method": "r²SCAN", "program": "our DFT code", "energy_above_hull_meV_per_atom": 104, "magnetic_order": "none"}, "notes_on_the_results": {"notes": ["Within 1.5 eV of the Fermi level the density of states, per eV and atom and averaged over about 0.1 eV, is highest (0.43) at −0.15 eV. Within 1.5 eV of the Fermi level it is lowest (0.25) at −0.65 eV.", "The rest of the states lies in shells that aren't named, such as most elements' outer s, or in no orbital, as between the atoms. At the Fermi level it is so large that the named shells are a poor description. Most metals' empty p shells aren't projected on, so their neighbours' counts and shares take in part of that weight."]}, "run_times": {"this_property": ["Our DFT code, r²SCAN single point with density of states (4 atoms, 605 k-points, 3,600-point k-mesh for the density of states): 24 s on 4 vCPUs (Intel Xeon)."]}}